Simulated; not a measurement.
{"formula": "CaY2Cu6", "space_group": "P6/mmm", "property": "plasma frequency and Fermi velocity", "method": {"name": "r²SCAN", "program": "The DFT code and BoltzTraP2 26.3.1", "known_error": "In our tests on 28 metals, its plasma frequencies missed the measured ones by 13% in the median and were mostly too high, most of all in the magnets Fe and FeSn, at 1.7 and 2.6 times the measured."}, "notes": ["BoltzTraP2 interpolated the bands from 12393 irreducible k-points. The sums over the Fermi surface are at 300 K, without spin–orbit coupling. The plasma frequency is Drude's, unscreened. All electrons are taken to have one mean free path λ, which isn't calculated. Correlations that make electrons heavier are left out."], "values": {"plasma_frequency_eV": 4.44, "rms_fermi_velocity_1e5_m_per_s": 4.81, "resistivity_times_mean_free_path_1e-16_ohm_m2": 13.5, "lowest_plasma_frequency_eV": 4.13, "highest_plasma_frequency_eV": 4.59, "resistivity_times_mean_free_path_along_best_axis_1e-16_ohm_m2": 13.4, "resistivity_times_mean_free_path_along_worst_axis_1e-16_ohm_m2": 13.6}, "structure": {"cell": {"a": 7.255, "c": 3.655}, "sites": [["Ca", "1a", 0, 0, 0], ["Y", "2c", "1/3", "2/3", 0], ["Cu", "6k", 0.3348, 0, 0.5]], "relaxed_in": "r²SCAN", "starting_structure": "a calculated one from the Alexandria database"}, "ground_state": {"method": "r²SCAN", "program": "dft", "energy_above_hull_meV_per_atom": 31, "magnetic_order": "none"}, "notes_on_the_results": {"notes": ["The plasma frequency is 4.59 eV in the ab plane and 4.13 along c, with a root mean square of 4.44. On their own k-mesh, these sums have 0.60 states per eV and atom at the Fermi level.", "The resistivity times λ is 13.6 × 10⁻¹⁶ Ω m² in the ab plane and 13.4 along c, with a harmonic mean of 13.5."]}, "run_times": {"this_property": ["r²SCAN single point with band energies, 2 runs (9 atoms, 396 k-points): 17 s (bands at 56 k-points) and 26 s (bands at 120 k-points) on 4 vCPUs (AMD EPYC).", "r²SCAN single point with band energies, 28 runs (9 atoms, 396 k-points): from 12 s (bands at 320 k-points) to 24 s (bands at 953 k-points) on 16 vCPUs (AMD EPYC), summing to 8.6 min.", "BoltzTraP2, band interpolation and Boltzmann transport, 5 runs (9 atoms, 7 bands): from 8 s (56 irreducible k-points) to 32 s (1,690 irreducible k-points) on 4 vCPUs (AMD EPYC), summing to 72 s.", "BoltzTraP2, band interpolation and Boltzmann transport, 2 runs (9 atoms, 7 bands): 2.1 min (4,572 irreducible k-points) and 17 min (12,393 irreducible k-points) on 32 vCPUs.", "Together these used 13 vCPU-hours."]}}